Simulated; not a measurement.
{"formula": "Rb2NaZnBi2", "space_group": "Ibam", "property": "orbital make-up of the electronic states", "method": {"name": "r²SCAN+rVV10, with Löwdin's projections of the states", "program": "our DFT code", "known_error": "In our tests on 61 crystals, our DFT code and VASP agreed within 0.05 eV on a centre and 1 point on a share nine times in ten, but another choice of orbitals often changes a share by 10 to 60% of itself, and typically moves a centre by 0.1 eV, or by 0.3 for an early metal's d and 0.7 for a metal's p."}, "notes": ["Our DFT code projects the states on free atoms' orbitals, made orthogonal by Löwdin's method, and our own script averages over energy, so counts and shares are approximate.", "A shell's centre is the mean energy of the middle 80% of its filled states, over all its element's atoms, and its marks are the means around their 10% and 90% points. Its count includes its share of the bonds, so a formally empty shell has one too.", "In our tests against measurement (in arXiv:1505.05245 and arXiv:2007.11150), r²SCAN put the d states of Zn and Cd 1.6 to 3.2 eV too high.", "Energies are from the Fermi level, and states are counted down to −17 eV. A shell may have gaps between its marks, so its centre is a mean and needn't be a level. Weight in a distant band can pull a mark far out, and the centre too.", "Densities of states are of both spins, and are converged to about 5%, except beside narrow peaks and in dips. Those at the Fermi level are averaged over about 0.1 eV, so beside a steep edge they take in its tail.", "The empty d shell of Rb isn't projected on, though those of Ca, Sr and Ba are. So the other atoms' figures take in part of that weight, and can read up to about a fifth higher than they would beside one of those three.", "The rest of the states lies in shells that aren't named, such as most elements' outer s, or in no orbital, as between the atoms. Most metals' empty p shells aren't projected on, so their neighbours' counts and shares take in part of that weight.", "These states are calculated without spin–orbit coupling, which would split Bi 6p and Rb 4p."], "caution": "The crystal's structure or ground state is in some doubt; see the notes after the results.", "values": {"filled_shells": {"Rb 4p": {"electrons_per_atom": 6.0, "centre_eV": -12.03, "lower_mark_eV": -12.1, "upper_mark_eV": -11.9}, "Zn 3d": {"electrons_per_atom": 10.0, "centre_eV": -6.84, "lower_mark_eV": -6.9, "upper_mark_eV": -6.8}, "Bi 6s": {"electrons_per_atom": 1.8, "centre_eV": -10.1, "lower_mark_eV": -10.6, "upper_mark_eV": -8.2}, "Bi 6p": {"electrons_per_atom": 4.4, "centre_eV": -1.26, "lower_mark_eV": -3.4, "upper_mark_eV": -0.3}}, "states_at_the_fermi_level_per_eV_per_atom": 0.56, "mean_states_per_eV_per_atom_in_ranges_from_the_fermi_level": {"−1.5 to 0 eV": 0.72, "−0.3 to 0 eV": 0.65, "0 to 0.3 eV": 0.49, "0 to 1.5 eV": 0.11}, "shares_at_the_fermi_level_percent": {"Bi 6p": 92, "Zn 3d": 1, "the rest": 7}, "states_at_the_fermi_level_per_eV_per_atom_of_its_element": {"Zn 3d": 0.031, "Bi 6s": 0.006, "Bi 6p": 1.55}}, "structure": {"cell": {"a": 7.322, "b": 16.378, "c": 7.15}, "sites": [["Rb", "8j", 0.2391, 0.1679, 0], ["Na", "4a", 0, 0, 0.25], ["Zn", "4b", 0.5, 0, 0.25], ["Bi", "8j", 0.2105, 0.4049, 0]], "relaxed_in": "r²SCAN+rVV10", "starting_structure": "a calculated one from the Alexandria database"}, "ground_state": {"method": "r²SCAN+rVV10", "program": "our DFT code", "energy_above_hull_meV_per_atom": 49, "magnetic_order": "ferromagnetic", "kind_of_order_is_decided_in_this_method": false}, "notes_on_the_results": {"notes": ["Within 1.5 eV of the Fermi level the density of states, per eV and atom and averaged over about 0.1 eV, is highest (1.02) at −0.70 eV. It stays above half of that from −1.33 to +0.18 eV. Unaveraged, it is under 0.002, as in a gap or a very light band, from about +0.52 to +1.22 eV.", "The remaining notes are on the crystal's structure and ground state.", "The magnetic order is undecided, since a rougher run with opposed spins, which are slight within the atomic spheres, ended near or below parallel spins and wasn't followed up. DFT often gives a metal weak moments that the real one lacks, so this one's may not be real.", "The moments vanish in a run with spin–orbit coupling, so the magnetic order that is given may exist only without it."]}, "run_times": {"this_property": ["Our DFT code, r²SCAN+rVV10 single point with density of states (12 atoms, 6×6×6 k-mesh, 10×10×10 k-mesh for the density of states, spin-polarised): 4.6 min on 16 vCPUs (Intel Xeon)."]}}